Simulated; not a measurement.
{"step": "Hf(N(CH3)2)3(NH2)* + H* → Hf(N(CH3)2)2(NH2)* + HN(CH3)2*", "face": "HfN(100)", "about": "Part of a network of reactions for the thermal atomic layer deposition of HfN on itself. The slab was cut from the crystal at rev-vdW-DF2's lattice (a = 4.529 Å), and is 6.9 Å thick, with its lowest 50% of atoms held and Hf and N outermost. In rev-vdW-DF2 it had the lowest surface energy of 6 endings with the film's own formula, of 6 low-index faces that aren't polar, each in its smallest cell. In rev-vdW-DF2's tests of this slab with Cl, CO and an adatom, a finer k-mesh than the energies' moved an energy of adsorption by up to 0.02 eV (1.1%), a wider cell (where the site was the same) by 0.01 eV (0.6%), and more held layers by 0.07 eV (3.0%), where the percentages are of those energies' mean size. Its low work function can bring the program's warning of density in the vacuum, but 7.5 Å more vacuum moved the energies of NH₃, NH₂ and Br by at most 0.001 eV (0.1% of their binding). Vibrations are taken on a rigid slab, so by the reduced mass the stretch of a bond to one of its N, other than H's, can be a quarter or more too low.", "method": "Plane-wave PAW DFT in our DFT code. rev-vdW-DF2 made the structures and vibrations, from starts that learned potentials proposed, and r²SCAN+rVV10, optB88-vdW and RPBE are single points on those structures. optB88-vdW is close kin to rev-vdW-DF2, so their agreement shows little, and RPBE has no dispersion, so it binds large fragments too weakly. A star marks what is adsorbed. Each fragment is alone in its cell on a clean face, where a film that grows is crowded and rough. Energies are electronic, with no zero-point energy unless they say so. The slab is Hf60N60, with its lowest 60 atoms held, in a cell of 1.54 nm² by 25 Å, with a dipole correction. Its k-mesh is 2×2 shifted for structures and 3×3 shifted for energies, which are extrapolated from a Gaussian smearing of 0.2 eV. Each energy had a search for lower electronic states. rev-vdW-DF2's also tested for a magnet, and the other methods have spin only where it found one. Wavenumbers are with the slab held still, so by the reduced mass the stretch of a bond to one of its atoms is too low, by up to about half where that atom is much the lighter. Reactants and products are each at their lowest found, and apart, from runs that aren't among those timed here. Atoms count as bonded within 1.22 times the sum of their covalent radii plus 0.1 Å, and hollows of different stacking aren't told apart.", "search": "The learned potential PET-MAD began 18 scans and 40 guesses with the bonds half made, and refined the lowest, which it also tried at 24 other places. Another learned potential climbed from 32 copies of the lowest tops. DFT tried 3 of the lowest paths, and a lower one may exist. Moves between sites and conformers are taken to be faster than the step. One calculator jumped between all these structures, which is the likely cause of any warning on its trajectory's energy.", "known_errors": ["Against 15 barriers of small molecules on Ru, Rh, Ir and NiAl, derived from measurements (three are those of functionals that match molecular beams, one of them RPBE), the mean absolute error was 0.41 eV (46% of the mean size) in rev-vdW-DF2, 0.50 (55%) in r²SCAN+rVV10, 0.35 (39%) in optB88-vdW and 0.16 (18%) in RPBE. On average rev-vdW-DF2 put the 7 from the gas 0.56 eV (77%) too low, the 5 splittings on the surface 0.29 eV (31%) too low and the 3 recombinations 0.28 eV (22%) too high. In rev-vdW-DF2, 29 differences between them of over 0.2 eV (0.87 on average) were 58% off, and 86% had the right sign. So rev-vdW-DF2 missed our pass mark (0.2 eV and 25%, with differences under 50% off and 85% right in sign). RPBE met it. Trends between faces are barely tested. No measured case had a halogen, a precursor or a large ligand, or was on Mo or a silicide.", "In all 26 whole reactions that were checked against tabulated enthalpies (of metal halides, carbonyls and RuO₄), all four methods put the way from the gaseous precursor to the film too far uphill, by a mean 1.6 to 1.9 eV a molecule (47% to 57% of the mean size). Their spread doesn't show this error, and how it's shared among the steps is unknown.", "A random 162 steps were searched again on PET-MAD alone, about three times as hard and from another seed. In rev-vdW-DF2 its top was over 0.1 eV lower (about 14% of a typical barrier) in 24, and that much higher in 11. Only 10 of the lower ones were converged saddles that lead to the products, and those were at most 0.5 eV lower.", "As a test of the program alone, VASP made r²SCAN+rVV10 single points on the same structures for 1099 steps of smaller fragments without spin. Its barriers differed from our DFT code's by a mean 0.004 eV (0.6% of their mean size), and by at most 0.03."], "outcome": "The top is a saddle that was converged on DFT's forces, with a negative curvature along its mode. DFT relaxations from its two sides gave the structures before and after it. Those could stop at 0.05 eV/Å, so either may be a shelf and no true minimum.", "reaction_energy_eV": {"rev-vdW-DF2": 1.11, "r²SCAN+rVV10": 1.3, "optB88-vdW": 1.24, "RPBE": 1.24, "range": "0.19 eV, 16% of their mean size (0.19 eV without RPBE)", "signs": "agree"}, "in_rev-vdW-DF2": {"apart": {"Hf(N(CH3)2)3(NH2)*": "Hf to 4 Hf and 1 N; N to 1 Hf (×3)", "H*": "H to 1 Hf", "Hf(N(CH3)2)2(NH2)*": "Hf to 4 Hf and 1 N; N to 1 Hf (×3)", "HN(CH3)2*": "N to 1 Hf"}, "along_the_path": {"before": {"eV_against_the_top_on_the_structures_mesh": -0.72, "forming_N6–H32_Å": 2.62, "bonded": "Hf to 4 Hf and 1 N; N to 1 Hf (×3); H to 1 N"}, "top": {"eV_against_the_top_on_the_structures_mesh": 0.0, "parting_Hf1–N6_Å": 2.79, "forming_N6–H32_Å": 1.38, "bonded": "Hf to 4 Hf and 1 N; N to 1 Hf (×3); H to 1 Hf and 1 N"}, "after": {"eV_against_the_top_on_the_structures_mesh": -0.52, "parting_Hf1–N6_Å": 3.34, "forming_N6–H32_Å": 1.04, "bonded": "Hf to 4 Hf and 1 N; N to 1 Hf (×3)"}}, "at_the_top": {"bonds_to_the_slab_Å": {"Hf1–N(s)": [2.21], "Hf1–Hf(s)": [3.15, 3.15, 3.22, 3.3], "N6–Hf(s)": [2.39], "N24–Hf(s)": [2.32], "N29–Hf(s)": [2.28], "H32–N(s)": [1.34], "H32–Hf(s)": [2.08]}, "own_bonds_Å": {"Hf1–N6": 2.79, "C2–N6": 1.47, "N6–C7": 1.48, "Hf1–C11": 2.79, "Hf1–N15": 2.05, "C11–N15": 1.45, "N15–C16": 1.44, "Hf1–N24": 2.25, "C20–N24": 1.48, "N24–C25": 1.47, "Hf1–N29": 2.23}, "bader_charge_e": -0.33, "bader_charges_e": {"Hf1": 1.88, "C2": 0.3, "N6": -1.15, "C7": 0.29, "C11": 0.32, "N15": -1.16, "C16": 0.36, "C20": 0.3, "N24": -1.21, "C25": 0.3, "N29": -1.32}, "work_function_eV": {"clean": 2.87, "with_it": 2.51}, "d_band_centre_of_the_bonded_atoms_when_clean_eV": 1.44, "largest_move_of_a_slab_atom_Å": 0.15, "wavenumbers_cm-1": "1340i 46 64 73 75 85 96 103 123 139 158 167 173 185 203 207 214 231 243 253 254 265 282 286 299 311 324 351 375 412 434 457 476 497 497 607 648 891 895 911 1013 1018 1047 1057 1058 1069 1089 1096 1113 1116 1118 1156 1191 1195 1238 1259 1367 1368 1386 1387 1394 1397 1413 1414 1421 1426 1430 1431 1436 1441 1446 1449 1455 1468 1503 1558 2808 2809 2816 2823 2832 2843 2850 2854 2862 2866 2890 2908 2949 2953 2969 3001 3003 3005 3359 3424", "structure_Å": "Hf1 0.00 0.00 2.21; C2 -2.80 -2.08 3.00; H3 -3.32 -3.03 3.22; H4 -2.59 -1.58 3.97; H5 -3.49 -1.44 2.42; N6 -1.57 -2.30 2.22; C7 -0.72 -3.28 2.93; H8 -0.57 -3.00 3.98; H9 -1.20 -4.29 2.93; H10 0.26 -3.34 2.45; C11 0.34 -0.37 4.95; H12 -0.51 0.29 4.68; H13 -0.08 -1.19 5.57; H14 1.00 0.23 5.61; N15 1.03 -0.85 3.76; C16 2.17 -1.67 4.08; H17 2.92 -1.11 4.68; H18 2.67 -2.00 3.15; H19 1.90 -2.57 4.67; C20 2.35 1.90 2.94; H21 2.95 2.81 2.74; H22 2.28 1.80 4.04; H23 2.89 1.03 2.55; N24 1.02 2.01 2.32; C25 0.34 3.15 2.95; H26 0.19 3.00 4.04; H27 0.96 4.07 2.84; H28 -0.62 3.36 2.47; N29 -1.97 1.06 2.26; H30 -2.77 0.51 2.56; H31 -1.99 1.92 2.82; H32 -2.08 -3.13 1.25; Hf(s) -1.21 -1.79 -0.09; Hf(s) 1.90 -1.07 -0.06; Hf(s) -2.07 1.31 0.00; Hf(s) 1.10 2.08 0.01; N(s) -0.10 0.16 0.00; N(s) -2.42 -3.76 0.12"}}, "notes": ["Whatever has over nine atoms other than H is in a wider cell than the rest. Each energy is taken against its own cell's clean slab."], "run_times": ["a search for a fragment's poses with the learned potential PET-MAD (151 atoms): 1,229 s on 16 vCPUs (AMD EPYC).", "a search for a step's saddles with the learned potential PET-MAD (152 atoms): 4,120 s on 16 vCPUs (AMD EPYC).", "rev-vdW-DF2 search for a saddle and its ends in our DFT code, with the learned potential PET-MAD choosing the steps, 2 runs (152 atoms): 2,046 to 22,819 s each on 16 vCPUs (AMD EPYC, Intel Xeon).", "rev-vdW-DF2 relaxation of a slab in our DFT code (120 atoms): 125 s on 16 vCPUs (AMD EPYC).", "a run of our DFT code that needed more memory, 2 runs (120 to 152 atoms): 252 to 1,107 s each on 16 vCPUs (AMD EPYC, Intel Xeon).", "rev-vdW-DF2 single point on a slab in our DFT code, with a search for lower electronic states, 2 runs (120 to 152 atoms): 498 to 928 s each on 32 vCPUs (AMD EPYC).", "r²SCAN+rVV10 single point on a slab in our DFT code, with a search for lower electronic states, 2 runs (120 to 152 atoms): 899 to 1,063 s each on 16 vCPUs (Intel Xeon).", "optB88-vdW single point on a slab in our DFT code, with a search for lower electronic states, 2 runs (120 to 152 atoms): 219 to 782 s each on 16 vCPUs (AMD EPYC, Intel Xeon).", "RPBE single point on a slab in our DFT code, with a search for lower electronic states, 2 runs (120 to 152 atoms): 162 to 185 s each on 16 vCPUs (AMD EPYC).", "rev-vdW-DF2 single point on a slab in our DFT code, with a search for lower electronic states (120 atoms): 70 s on 16 vCPUs (AMD EPYC).", "searches for saddles and their ends with a learned potential, and not DFT (152 atoms): 30 s on one shared H100.", "rev-vdW-DF2 force constants of an adsorbate by finite differences in our DFT code, 6 runs (152 atoms): 1,020 to 3,466 s each on 16 vCPUs (AMD EPYC, Intel Xeon)."]}